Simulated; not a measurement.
{"formula": "CsPuVI6", "space_group": "P312", "property": "effective masses", "method": {"name": "r²SCAN+U+rVV10 without spin–orbit coupling or phonons, as the bare bands' conductivity masses, averaged over each edge's carriers at 300 K", "program": "The DFT code and BoltzTraP2 26.3.1"}, "notes": ["A carrier's mass is the harmonic mean over directions.", "The distance to the next band is the least at one k-point, among the states within 0.1 eV of the edge.", "The masses are averaged over magnetic domains.", "A density-of-states mass is that of one band with both spins which would hold as many carriers.", "The moments are held in their order, which a real crystal may have lost at 300 K. Another order, even of nearly the same energy, can halve or double a heavy mass.", "Values are capped at 50 mₑ. A heavier mass is only rough, and the interpolation's noise can make it far too light.", "These masses can depend strongly on the U, and with the same U two codes differed by a quarter in one of our tests. Real carriers in such a crystal may hop as small polarons, which are left out.", "In reality an actinide's 5f bands are much changed by spin–orbit coupling and by correlation, which are left out, so the figures for any edge that is made of them are only a rough guide.", "The remaining notes are on the crystal's structure and ground state.", "A partly filled 5f shell has several states in r²SCAN, and a calculation can end in one that is up to 0.1 eV per atom above the lowest, with another gap and another ranking of the magnetic orders.", "r²SCAN puts the filled 5f levels of plutonium too high and the empty ones too low, so the real gap may be much wider than r²SCAN's, as it was by 1.5 to 2 eV in our tests of three dioxides.", "With spin–orbit coupling a gap in r²SCAN+U+rVV10 is usually too narrow, so it needn't be nearer the real one than the gap without.", "r²SCAN+U+rVV10 can choose the wrong magnetic order, or give one to a crystal that really has none."], "caution": "Some of these results are doubtful; see the notes after them.", "values": {"electron_mass_mₑ": "over 50", "electron_masses_by_direction_mₑ": {"in the ab plane": 49, "along c": "over 50"}, "electron_density_of_states_mass_mₑ": 15, "effective_density_of_conduction_states_at_300_K_per_cm3": 1.4e+21, "conduction_bottom_at": "M", "distance_to_the_next_conduction_band_of_its_spin_eV": 0.0, "distance_to_the_conduction_bottom_of_the_other_spin_eV": 1.7, "hole_mass_mₑ": "over 50", "hole_masses_by_direction_mₑ": {"in the ab plane": "over 50", "along c": "over 50"}, "hole_density_of_states_mass_mₑ": 20, "effective_density_of_valence_states_at_300_K_per_cm3": 2.2e+21, "valence_top_at": "M", "distance_to_the_next_valence_band_of_its_spin_eV": 0.09, "distance_to_the_valence_top_of_the_other_spin_eV": 0.99}, "structure": {"cell": {"a": 7.612, "c": 8.633}, "sites": [["Cs", "1a", 0, 0, 0], ["Pu", "1d", "1/3", "2/3", 0.5], ["V", "1f", "2/3", "1/3", 0.5], ["I", "6l", 0.3686, 0.0219, 0.6976]], "relaxed_in": "r²SCAN+U+rVV10 (U = 1 eV on V)", "starting_structure": "a calculated one from the Alexandria database"}, "ground_state": {"method": "r²SCAN+U+rVV10", "program": "dft", "energy_above_hull_meV_per_atom": 62, "magnetic_order": "ferromagnetic", "kind_of_order_is_decided_in_this_method": false}, "notes_on_the_results": {"notes": ["Electrons, whose edge lies at M: 49.3 mₑ in the ab plane and 130 along c, with a harmonic mean of 62. Their density-of-states mass, that of one band with both spins which would hold as many carriers as all their valleys do, is 14.7 mₑ. At the edge's own wavevector, the next band of its spin lies 0.03 eV higher. Among the states within 0.1 eV of the edge, that vertical distance falls to zero. The other spin's edge lies about 1.70 eV higher.", "Holes, whose edge lies at M: 1500 mₑ in the ab plane and 1800 along c, with a harmonic mean of 1600. Their density-of-states mass, that of one band with both spins which would hold as many carriers as all their valleys do, is 19.5 mₑ. At the edge's own wavevector, the next band of its spin lies 0.12 eV lower. Among the states within 0.1 eV of the edge, that vertical distance falls to about 0.09 eV. The other spin's edge lies about 0.99 eV lower.", "The gap of these bands, 1.05 eV, is well under HSE06's, 2.56, so their edges may be other states than the real ones, or have other shapes.", "The remaining notes are on the crystal's structure and ground state.", "The ground state's moments on plutonium are the spins alone, without the orbital moments that spin–orbit coupling brings. The real moments on plutonium, and their order, may be quite different, or they may vanish.", "The magnetic order is undecided, since an order that lay near or below parallel spins in rougher runs has no final run on this structure.", "A distortion to a lower symmetry strains the crystal by up to 0.3% and shifts atoms by up to 0.03 Å, which is averaged out in the structure that is given."], "on_the_method": {"known_error": "We have no test on magnets or on bands as narrow as its electrons' and holes', whose masses depend strongly on the functional and the U, and whose real carriers often hop as small polarons."}}, "run_times": {"this_property": ["r²SCAN+U+rVV10 single point with band energies, 4 runs (9 atoms, 90 k-points, spin-polarised): from 2.9 min (bands at 46 k-points) to 13 min (bands at 320 k-points) on 16 vCPUs (Intel Xeon), summing to 27 min.", "BoltzTraP2, band interpolation and Boltzmann transport (9 atoms, 9 bands, 55 irreducible k-points): 4 s on 4 vCPUs (AMD EPYC).", "Together these used 7.1 vCPU-hours."]}}